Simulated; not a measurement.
{"formula": "SrCaAt4", "space_group": "P2/m", "property": "electric field gradients and quadrupole couplings", "method": {"name": "r²SCAN+rVV10", "program": "dft", "known_error": "In our tests on 74 crystals, 83 quadrupole couplings of various elements lay typically 10% from the measured ones, and within 25% four times in five, though small ones can be far off."}, "notes": ["The gradients are for atoms at rest. Vzz is the tensor's principal value of largest size. A coupling is the size of eQVzz/h, for the isotope's tabulated quadrupole moment Q (Stone, IAEA, INDC(NDS)-0833, 2021). A site's number counts its element's sites in the structure's order.", "Spin–orbit coupling is left out, which can move the gradients at and beside At. In our tests it moved some heavy elements' by next to nothing, and Bi's in Bi₂Se₃ by over half.", "We haven't compared a gradient at At1 and At2 with measurement, so the known error doesn't cover it.", "The remaining notes are on the crystal's structure and ground state.", "Nearly all the compounds of At from which the hull is built are copies of like elements' compounds, so a missing competing phase is likelier than usual.", "Spin–orbit coupling, left out unless a result names it, is strong in At. In our r²SCAN tests it raised four astatides' formation energies by 0.2 eV per At atom, lowered KAtF₄'s by as much, and narrowed the astatides' gaps by up to 0.9 eV.", "The gap in r²SCAN+rVV10 is typically 20 to 30% too narrow, by our tests.", "With spin–orbit coupling a gap in r²SCAN+rVV10 is usually too narrow, so it needn't be nearer the real one than the gap without."], "caution": "Some of these results are doubtful; see the notes after them.", "values": {"sites": {"Sr": {"Vzz_1e21_V_per_m2": -0.8, "asymmetry": 0.39, "isotope": "87Sr", "quadrupole_coupling_size_MHz": 5.87, "highest_NQR_line_MHz": 0.966}, "Ca": {"Vzz_1e21_V_per_m2": 0.22, "asymmetry": 0.47, "Vzz_axis": "at 49° to its shortest bond (to At)", "isotope": "43Ca", "quadrupole_coupling_size_MHz": 0.215, "highest_NQR_line_MHz": 0.045}, "At1": {"Vzz_1e21_V_per_m2": 6.49, "asymmetry": 0.82}, "At2": {"Vzz_1e21_V_per_m2": -7.46, "asymmetry": 0.61}}}, "structure": {"cell": {"a": 7.222, "b": 4.662, "c": 8.115, "beta": 90.17}, "sites": [["Sr", "1a", 0, 0, 0], ["Ca", "1f", 0, 0.5, 0.5], ["At", "2m", 0.2585, 0, 0.3445], ["At", "2n", 0.2673, 0.5, 0.8217]], "relaxed_in": "r²SCAN+rVV10", "starting_structure": "a guess, made by putting other elements into another crystal's structure, with its cell estimated from like compounds, by learned potentials and a fit to DFT's volumes"}, "ground_state": {"method": "r²SCAN+rVV10", "program": "dft", "energy_above_hull_meV_per_atom": 4, "magnetic_order": "none"}, "notes_on_the_results": {"notes": ["Where the asymmetry is near 1, Vzz's sign and axis say little."]}, "run_times": {"this_property": ["r²SCAN+rVV10 single point with electric field gradients (6 atoms, 144 k-points): 34 s on 4 vCPUs (Intel Xeon)."]}}